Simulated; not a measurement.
{"material": "amorphous SiO₂/largely crystalline HfO₂ with an oxide layer of 75% Sr and 25% Lu", "family": "dipole layers between amorphous silica and largely crystalline hafnia", "design": {"dopant": "Sr", "codopant": "Lu", "share": 25}, "added_cations_1e14_per_cm2": {"Lu": 1.81, "Sr": 5.44}, "method": "Learned potentials made this structure. NEP89 quenched the two films, and PET-MAD relaxed them, and then, with every mass set to 25 u, melted the middle of the stack at 5000 K, held it at 3200 K for 4.5 ps, cooled it to 1400 K in 9 ps and then to 100 K, and relaxed it. r²SCAN at 500 eV (PAW, Γ point, dipole correction) then relaxed it for up to 12 steps, towards 0.12 eV/Å. Atoms tagged 0 stayed where the potentials put them, and those tagged 2 moved as one body. The undoped stacks' and crystalline oxides' values were calculated beforehand in the DFT code, with the same PAW files. A threshold shift is the vacuum step of a blank, which is the same stack with a layer of HfO₂, less this stack's.", "check_against_measurements": "This method missed its check: for six elements, differences between mean shifts were 0.32 V off, where 0.25 was allowed and predicting no change gives 0.44. That supports a large change's direction, and not its size. The other quantities are unchecked. No measured shift was compared for Lu. Measured with Sr alone, in other stacks: the most negative of five caps of unknown dose (Kirsch et al., Applied Physics Letters, 2008), whose shifts were 0.25 to 0.6 V in size (Sivasubramani et al., VLSI Symposium 2007).", "limits": "There is no silicon channel, gate metal or fixed charge, and the layer was put at the interface by hand. The potentials have no explicit long-range electrostatics. PET-MAD's energies favour large dipoles more than r²SCAN's do, so it probably exaggerates differences between layers. The slab's free faces can set its gap. The melt's height is fixed by an assumed volume for each oxide, which the added thickness mostly repeats.", "note": "This is one small glass. Its step scatters from glass to glass by 0.6 to 1.2 V, depending on the layer, so only the mean of many is a prediction. A state's shares are as the DFT code divides it among the atoms, and another division would give other shares.", "zero_of_the_shifts": "The blank only adds HfO₂ to HfO₂, which should shift nothing, yet its vacuum step lies 0.26 ± 0.05 V from that of the stack with no layer, for an unknown cause. So the zero of these shifts is unsure by about that much, and those from the blank were mostly more negative than the measured ones.", "threshold_shift_of_all_cells_V": {"mean": -1.041, "standard_error": 0.085, "cells": 128, "mean_from_the_stack_with_no_layer": -0.776}, "r2SCAN": {"vacuum_step_hafnia_less_silica_eV": -1.103, "slab_gap_eV": 4.306, "highest_filled_state_shares": {"O": 0.94, "Si": 0.01, "Hf": 0.03, "Sr": 0.01, "Lu": 0.02}, "lowest_empty_state_shares": {"O": 0.4, "Si": 0.0, "Hf": 0.59, "Sr": 0.0, "Lu": 0.0}, "threshold_shift_V": -0.32, "largest_force_left_eV_per_angstrom": 0.055, "dopants": {"Lu": {"effective_coordination_number": 5.03, "oxygen_bond_angstrom": 2.167, "share_of_its_oxygens_on_Si": 0.45, "share_of_its_oxygens_on_Hf": 0.55}, "Sr": {"effective_coordination_number": 5.55, "oxygen_bond_angstrom": 2.568, "share_of_its_oxygens_on_Si": 0.52, "share_of_its_oxygens_on_Hf": 0.62}}, "Si_O_Si_bridges": 41, "oxygens_on_one_Si": 14, "O_O_bonds": 0}, "structure_from_the_learned_potentials": {"cell_angstrom": [10.5, 10.5, 29.0], "elements": "O O Si O O O O O O Si Si O Si Si Si O O O Si O O O Si O O O Si Si O O Si O O O Si O Si O O Si O O O O O Si O Si O Si Si O O Si Si Si O O O O O Si O O O O Si Si O O O O Hf Hf O Hf O O Hf O Hf O O Hf Hf O Hf O Hf O O O O O O Hf O O O O O Hf O Hf O O Hf Hf O O Hf O O O O O O O O O Hf O O O O Hf O O Hf Hf Hf O O Hf O Hf Hf O O O O O Hf O Sr Lu O Lu Sr O O O Sr O O O Sr Sr O Sr O", "tags": "10000100011111010100010000011110100100011101110110011100100100010010101011121212111122212122221111112211112121212221212212112212111122222222112211111111111111111", "positions_angstrom": [[5.515, 4.426, 10.259], [2.27, 1.735, 8.448], [4.449, 5.534, 6.251], [8.019, 7.15, 5.258], [8.524, 3.012, 6.483], [9.972, 6.932, 10.357], [5.318, 6.712, 5.51], [0.569, 9.319, 8.698], [6.514, 10.289, 7.748], [2.804, 0.767, 9.649], [2.657, 7.406, 11.983], [5.745, 8.722, 9.738], [0.573, 1.324, 11.806], [0.559, 9.271, 13.515], [6.81, 8.898, 8.566], [9.102, 2.452, 15.718], [5.598, 1.404, 5.886], [8.313, 9.072, 9.198], [6.651, 0.181, 6.15], [6.735, 7.722, 7.456], [9.37, 0.597, 7.902], [1.612, 8.483, 12.552], [8.494, 4.187, 7.595], [1.124, 5.967, 8.374], [9.398, 8.479, 6.949], [2.342, 7.92, 7.227], [1.857, 1.486, 6.861], [9.694, 3.535, 10.255], [4.129, 1.364, 10.385], [3.141, 6.306, 13.065], [6.68, 3.944, 11.359], [7.057, 4.287, 8.296], [4.073, 3.216, 15.243], [2.818, 5.676, 6.157], [5.484, 4.293, 8.64], [4.246, 1.826, 13.018], [4.62, 2.615, 6.383], [8.17, 0.663, 5.714], [8.886, 5.684, 7.179], [5.553, 8.837, 11.324], [9.811, 8.327, 13.892], [4.096, 8.177, 11.697], [1.88, 10.378, 6.629], [6.467, 4.884, 12.65], [9.941, 2.034, 10.819], [0.728, 6.077, 9.959], [4.791, 5.529, 7.846], [4.645, 1.772, 14.663], [5.659, 10.352, 11.879], [1.972, 9.331, 7.862], [1.638, 6.504, 6.907], [8.268, 4.11, 10.917], [10.442, 0.061, 12.702], [8.372, 6.185, 16.961], [9.27, 1.555, 6.579], [6.573, 7.714, 5.836], [2.109, 6.629, 10.684], [0.367, 1.914, 6.302], [4.869, 4.063, 5.651], [6.356, 2.357, 11.542], [4.868, 2.918, 7.985], [9.285, 6.987, 6.297], [3.149, 9.836, 8.854], [6.236, 1.733, 14.782], [9.59, 3.572, 8.623], [6.321, 9.27, 5.364], [5.083, 1.359, 11.699], [9.541, 9.507, 8.205], [1.685, 0.635, 10.808], [3.066, 2.214, 6.064], [0.446, 4.54, 10.601], [0.346, 6.641, 5.906], [4.961, 5.265, 19.458], [10.016, 1.547, 18.352], [4.85, 7.317, 18.8], [3.115, 0.696, 22.205], [9.0, 5.646, 15.519], [8.365, 9.787, 21.726], [1.683, 9.983, 19.515], [6.613, 7.382, 23.739], [4.882, 9.225, 19.711], [8.914, 0.128, 17.432], [10.128, 5.762, 20.099], [6.985, 0.338, 17.956], [10.114, 5.943, 22.216], [3.111, 4.569, 23.689], [8.368, 3.278, 23.312], [3.746, 0.599, 15.34], [4.866, 8.53, 23.31], [6.846, 5.815, 20.1], [1.366, 7.059, 21.924], [4.863, 1.814, 21.919], [4.865, 7.061, 21.921], [3.112, 9.819, 23.673], [8.085, 2.196, 18.637], [8.19, 4.006, 19.666], [1.537, 0.636, 17.78], [3.399, 7.948, 16.524], [4.337, 5.157, 17.563], [2.951, 8.452, 20.02], [10.113, 7.381, 23.739], [3.115, 5.942, 22.216], [3.276, 0.613, 20.125], [1.101, 4.464, 19.575], [6.543, 9.73, 16.3], [6.113, 0.595, 19.959], [6.614, 5.946, 22.213], [4.68, 2.032, 19.336], [10.118, 2.129, 23.732], [6.062, 3.524, 19.518], [8.365, 8.533, 23.311], [6.718, 8.966, 18.788], [8.37, 4.538, 21.733], [1.369, 1.813, 21.914], [1.36, 9.785, 21.726], [5.474, 1.772, 17.585], [6.617, 9.825, 23.682], [4.183, 9.892, 17.984], [4.87, 9.786, 21.727], [10.119, 4.571, 23.69], [2.805, 7.157, 18.393], [3.115, 2.126, 23.739], [0.672, 3.226, 17.683], [1.31, 9.566, 14.957], [4.86, 4.535, 21.733], [4.864, 3.278, 23.314], [1.329, 4.497, 15.3], [6.615, 4.572, 23.684], [2.657, 9.948, 16.488], [5.595, 8.028, 16.755], [10.103, 3.996, 16.127], [3.019, 5.765, 20.079], [8.363, 7.062, 21.922], [10.117, 0.694, 22.206], [6.615, 2.132, 23.735], [1.365, 8.529, 23.31], [6.615, 0.696, 22.207], [3.117, 7.379, 23.742], [10.114, 9.823, 23.681], [8.366, 1.813, 21.919], [1.542, 5.638, 17.889], [10.069, 3.115, 19.9], [1.367, 3.278, 23.312], [1.365, 4.534, 21.731], [6.457, 3.655, 16.322], [2.772, 3.908, 16.89], [1.38, 8.593, 18.02], [5.276, 6.577, 13.178], [0.562, 7.273, 15.87], [8.652, 4.732, 17.783], [6.796, 6.36, 17.047], [3.114, 3.304, 19.082], [8.242, 0.312, 14.802], [6.588, 7.891, 12.098], [5.649, 7.361, 14.94], [1.072, 2.382, 12.836], [8.73, 6.797, 12.279], [8.83, 8.175, 19.625], [9.259, 7.394, 17.449], [2.583, 3.935, 13.266], [10.338, 0.287, 19.937]]}, "structure_after_r2SCAN": {"cell_angstrom": [10.5, 10.5, 29.0], "elements": "O O Si O O O O O O Si Si O Si Si Si O O O Si O O O Si O O O Si Si O O Si O O O Si O Si O O Si O O O O O Si O Si O Si Si O O Si Si Si O O O O O Si O O O O Si Si O O O O Hf Hf O Hf O O Hf O Hf O O Hf Hf O Hf O Hf O O O O O O Hf O O O O O Hf O Hf O O Hf Hf O O Hf O O O O O O O O O Hf O O O O Hf O O Hf Hf Hf O O Hf O Hf Hf O O O O O Hf O Sr Lu O Lu Sr O O O Sr O O O Sr Sr O Sr O", "tags": "10000100011111010100010000011110100100011101110110011100100100010010101011121212111122212122221111112211112121212221212212112212111122222222112211111111111111111", "positions_angstrom": [[5.543, 4.366, 10.27], [2.27, 1.735, 8.448], [4.449, 5.534, 6.251], [8.019, 7.15, 5.258], [8.524, 3.012, 6.483], [10.084, 6.833, 10.481], [5.318, 6.712, 5.51], [0.569, 9.319, 8.698], [6.514, 10.289, 7.748], [2.88, 0.779, 9.622], [2.736, 7.293, 11.877], [5.708, 8.637, 9.669], [0.598, 1.339, 11.8], [0.675, 9.162, 13.28], [6.81, 8.898, 8.566], [9.683, 1.947, 15.673], [5.598, 1.404, 5.886], [8.312, 9.07, 9.196], [6.651, 0.181, 6.15], [6.735, 7.722, 7.456], [9.37, 0.597, 7.902], [1.694, 8.446, 12.235], [8.494, 4.187, 7.595], [1.124, 5.967, 8.374], [9.398, 8.479, 6.949], [2.342, 7.92, 7.227], [1.857, 1.486, 6.861], [9.746, 3.489, 10.234], [4.32, 1.246, 10.199], [3.09, 6.232, 13.051], [6.754, 3.802, 11.302], [7.057, 4.287, 8.296], [4.3, 3.059, 14.916], [2.818, 5.676, 6.157], [5.484, 4.293, 8.64], [4.421, 1.709, 12.763], [4.62, 2.615, 6.383], [8.17, 0.663, 5.714], [8.886, 5.684, 7.179], [5.661, 8.664, 11.266], [9.954, 8.211, 13.692], [4.207, 8.006, 11.66], [1.88, 10.378, 6.629], [6.485, 4.611, 12.664], [9.988, 1.974, 10.753], [0.803, 5.994, 9.971], [4.791, 5.529, 7.846], [4.894, 1.619, 14.387], [5.82, 10.19, 11.781], [1.972, 9.331, 7.862], [1.638, 6.504, 6.907], [8.342, 4.083, 10.916], [10.518, -0.014, 12.558], [8.734, 5.973, 16.418], [9.27, 1.555, 6.579], [6.573, 7.714, 5.836], [2.265, 6.443, 10.596], [0.367, 1.914, 6.302], [4.869, 4.063, 5.651], [6.552, 2.188, 11.287], [4.868, 2.918, 7.985], [9.285, 6.987, 6.297], [3.149, 9.836, 8.854], [6.492, 1.593, 14.471], [9.59, 3.572, 8.623], [6.321, 9.27, 5.364], [5.283, 1.195, 11.494], [9.541, 9.507, 8.205], [1.866, 0.819, 10.883], [3.066, 2.214, 6.064], [0.548, 4.43, 10.564], [0.346, 6.641, 5.906], [5.249, 5.127, 19.081], [10.236, 1.417, 17.868], [5.068, 7.142, 18.38], [3.394, 0.575, 21.797], [9.214, 5.3, 14.952], [8.643, 9.667, 21.318], [1.92, 9.914, 19.161], [6.892, 7.262, 23.331], [5.134, 9.082, 19.344], [9.144, -0.194, 17.258], [10.408, 5.639, 19.667], [7.221, 0.205, 17.632], [10.393, 5.823, 21.808], [3.389, 4.449, 23.282], [8.646, 3.158, 22.904], [4.006, 0.419, 15.011], [5.144, 8.41, 22.902], [7.134, 5.702, 19.67], [1.644, 6.939, 21.516], [5.142, 1.693, 21.511], [5.144, 6.941, 21.513], [3.391, 9.699, 23.265], [8.317, 2.067, 18.194], [8.471, 3.893, 19.247], [1.819, 0.534, 17.398], [3.532, 7.765, 16.185], [4.847, 4.793, 17.178], [3.226, 8.373, 19.704], [10.392, 7.261, 23.331], [3.393, 5.822, 21.808], [3.583, 0.486, 19.712], [1.369, 4.32, 19.178], [6.788, 9.598, 15.963], [6.378, 0.449, 19.577], [6.892, 5.825, 21.805], [4.965, 1.946, 19.027], [10.397, 2.008, 23.324], [6.385, 3.38, 19.219], [8.643, 8.413, 22.903], [6.952, 8.79, 18.411], [8.648, 4.417, 21.325], [1.647, 1.693, 21.506], [1.639, 9.664, 21.318], [5.669, 1.637, 17.261], [6.896, 9.705, 23.274], [4.464, 9.65, 17.566], [5.149, 9.666, 21.319], [10.398, 4.451, 23.282], [2.997, 7.098, 18.108], [3.393, 2.005, 23.331], [0.978, 3.142, 17.3], [1.521, 9.426, 14.654], [5.139, 4.415, 21.325], [5.143, 3.158, 22.906], [1.646, 4.372, 14.974], [6.894, 4.452, 23.276], [2.88, 9.8, 16.152], [5.844, 7.918, 16.466], [10.42, 3.711, 15.681], [3.304, 5.659, 19.694], [8.642, 6.942, 21.514], [10.395, 0.574, 21.798], [6.893, 2.011, 23.327], [1.644, 8.408, 22.902], [6.893, 0.576, 21.799], [3.396, 7.259, 23.334], [10.393, 9.703, 23.273], [8.645, 1.692, 21.511], [1.917, 5.503, 17.512], [10.317, 2.986, 19.453], [1.646, 3.157, 22.904], [1.644, 4.413, 21.323], [6.651, 3.564, 16.004], [3.086, 3.753, 16.588], [1.559, 8.492, 17.754], [5.295, 6.363, 13.001], [1.138, 6.924, 15.363], [8.946, 4.53, 17.278], [7.199, 6.34, 16.614], [3.377, 3.2, 18.778], [8.511, 0.035, 14.551], [6.691, 7.642, 11.93], [5.788, 7.241, 14.652], [0.906, 2.412, 12.911], [8.803, 6.502, 12.404], [9.197, 8.049, 18.986], [9.757, 7.089, 16.846], [2.748, 3.73, 12.921], [10.612, 0.227, 19.558]]}, "run_times": ["melt and quench of 2 cells with the learned potential PET-MAD, 64 runs (161 atoms): 2,335 to 5,266 s each on 4 vCPUs (AMD EPYC, Intel Xeon).", "r²SCAN relaxation, 128 runs (161 atoms): 110 to 1,275 s each on 16 vCPUs (AMD EPYC, Intel Xeon).", "HSE06 single point, 4 runs (161 atoms): 382 to 676 s each on 16 vCPUs (AMD EPYC)."]}